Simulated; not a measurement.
{"material": "amorphous SiO₂/largely crystalline HfO₂ with an oxide layer of 50% Ce and 50% Nb", "family": "dipole layers between amorphous silica and largely crystalline hafnia", "design": {"dopant": "Nb", "codopant": "Ce", "share": 50}, "added_cations_1e14_per_cm2": {"Ce": 3.63, "Nb": 3.63}, "method": "Learned potentials made this structure. NEP89 quenched the two films, and PET-MAD relaxed them, and then, with every mass set to 25 u, melted the middle of the stack at 5000 K, held it at 3200 K for 4.5 ps, cooled it to 1400 K in 9 ps and then to 100 K, and relaxed it. r²SCAN at 500 eV (PAW, Γ point, dipole correction) then relaxed it for up to 12 steps, towards 0.12 eV/Å. Atoms tagged 0 stayed where the potentials put them, and those tagged 2 moved as one body. The undoped stacks' and crystalline oxides' values were calculated beforehand in the DFT code, with the same PAW files. A threshold shift is the vacuum step of a blank, which is the same stack with a layer of HfO₂, less this stack's.", "check_against_measurements": "This method missed its check: for six elements, differences between mean shifts were 0.32 V off, where 0.25 was allowed and predicting no change gives 0.44. That supports a large change's direction, and not its size. The other quantities are unchecked. No measured shift was compared for Ce. No measured shift was compared for Nb.", "limits": "There is no silicon channel, gate metal or fixed charge, and the layer was put at the interface by hand. The potentials have no explicit long-range electrostatics. PET-MAD's energies favour large dipoles more than r²SCAN's do, so it probably exaggerates differences between layers. The slab's free faces can set its gap. The melt's height is fixed by an assumed volume for each oxide, which the added thickness mostly repeats.", "note": "This is one small glass. Its step scatters from glass to glass by 0.6 to 1.2 V, depending on the layer, so only the mean of many is a prediction. A state's shares are as the DFT code divides it among the atoms, and another division would give other shares.", "zero_of_the_shifts": "The blank only adds HfO₂ to HfO₂, which should shift nothing, yet its vacuum step lies 0.26 ± 0.05 V from that of the stack with no layer, for an unknown cause. So the zero of these shifts is unsure by about that much, and those from the blank were mostly more negative than the measured ones.", "threshold_shift_of_all_cells_V": {"mean": -0.477, "standard_error": 0.052, "cells": 123, "mean_from_the_stack_with_no_layer": -0.204}, "r2SCAN": {"vacuum_step_hafnia_less_silica_eV": -1.373, "slab_gap_eV": 1.438, "highest_filled_state_shares": {"Si": 0.0, "O": 0.95, "Hf": 0.05, "Nb": 0.0, "Ce": 0.0}, "lowest_empty_state_shares": {"Si": 0.0, "O": 0.04, "Hf": 0.0, "Nb": 0.0, "Ce": 0.95}, "threshold_shift_V": -0.56, "largest_force_left_eV_per_angstrom": 0.1, "dopants": {"Ce": {"effective_coordination_number": 4.75, "oxygen_bond_angstrom": 2.219, "share_of_its_oxygens_on_Si": 0.18, "share_of_its_oxygens_on_Hf": 0.41}, "Nb": {"effective_coordination_number": 4.51, "oxygen_bond_angstrom": 1.902, "share_of_its_oxygens_on_Si": 0.12, "share_of_its_oxygens_on_Hf": 0.44}}, "Si_O_Si_bridges": 46, "oxygens_on_one_Si": 4, "O_O_bonds": 0}, "structure_from_the_learned_potentials": {"cell_angstrom": [10.5, 10.5, 30.0], "elements": "Si O O O O Si Si O O O Si O Si O O Si Si O Si Si O O O O O O O Si O O Si O O O O O O O Si O Si Si O O Si O Si O O O O Si O O O O Si O O O Si O O Si O O Si O O Si Si Si O Hf Hf O O O O O O O O Hf O Hf O O O O O Hf O Hf O Hf O O O O O Hf Hf O O Hf Hf O O O O O Hf Hf O O O O Hf Hf O O O O Hf Hf O O O O Hf Hf O O Hf Hf O Hf Hf O O O Hf O Nb O O O O O O Nb O Nb Nb O O O O Ce Ce Ce O O O O O O O Ce", "tags": "00000101101101110010101010110010110000110110010101101101111000011010010022122212111111222121212112212111221211122211112212211211122222211221221111111111111111111111111111", "positions_angstrom": [[2.89, 8.423, 5.944], [7.888, 6.806, 6.293], [8.286, 2.009, 7.271], [9.665, 8.575, 5.796], [4.387, 8.602, 5.369], [7.55, 1.765, 13.572], [6.776, 9.222, 8.826], [4.169, 3.384, 9.947], [0.01, 4.607, 12.623], [8.072, 8.752, 7.962], [0.123, 9.607, 12.43], [0.174, 5.89, 10.389], [1.938, 3.24, 7.012], [7.313, 10.458, 9.736], [8.63, 4.263, 10.785], [9.086, 5.667, 10.101], [1.843, 8.073, 8.486], [3.144, 2.26, 6.532], [8.148, 7.533, 12.398], [1.388, 6.0, 6.486], [6.23, 2.124, 10.668], [4.971, 0.527, 5.779], [1.644, 8.997, 12.509], [1.742, 9.541, 5.587], [10.197, 2.33, 11.257], [8.966, 5.626, 8.481], [8.237, 6.766, 10.948], [9.443, 3.535, 11.996], [0.643, 9.047, 7.944], [0.4, 2.81, 6.707], [0.403, 1.254, 10.295], [2.182, 4.626, 6.249], [4.072, 7.977, 11.765], [7.943, 1.09, 14.974], [7.006, 9.18, 5.534], [5.868, 2.868, 6.224], [1.496, 6.551, 8.018], [10.315, 5.756, 6.189], [2.46, 7.925, 11.628], [6.685, 8.325, 12.387], [8.16, 8.385, 6.368], [6.615, 0.623, 11.047], [7.561, 0.698, 12.35], [10.125, 0.452, 6.317], [8.85, 5.644, 6.857], [2.009, 1.625, 10.308], [0.329, 9.528, 6.407], [2.116, 8.154, 10.053], [4.987, 1.571, 8.283], [8.862, 3.706, 17.318], [1.978, 6.484, 12.197], [9.874, 1.693, 7.288], [0.094, 10.333, 10.968], [6.028, 8.202, 9.866], [2.157, 7.042, 5.509], [10.369, 0.034, 13.717], [5.475, 8.626, 11.342], [2.082, 4.139, 11.152], [9.466, 8.473, 12.402], [5.635, 9.435, 7.699], [4.702, 1.822, 6.69], [6.578, 3.609, 8.585], [3.113, 8.473, 7.562], [1.074, 5.3, 11.605], [8.5, 3.005, 13.18], [1.97, 3.516, 8.596], [2.581, 3.129, 10.024], [10.328, 1.296, 8.773], [8.047, 4.34, 6.393], [5.491, 2.693, 9.365], [7.188, 3.207, 7.115], [5.518, 9.542, 6.086], [3.542, 2.111, 22.803], [0.041, 0.64, 24.196], [1.789, 7.477, 19.188], [7.037, 2.11, 22.808], [5.286, 4.598, 24.573], [5.292, 7.039, 24.624], [5.52, 9.985, 15.876], [5.293, 9.847, 24.569], [7.078, 3.196, 19.051], [8.764, 1.113, 17.358], [8.857, 8.745, 20.911], [3.572, 10.14, 20.537], [0.224, 3.534, 19.121], [0.047, 4.952, 20.483], [0.038, 4.638, 22.616], [0.036, 7.362, 22.811], [0.047, 9.889, 22.612], [1.892, 0.77, 20.771], [1.794, 9.844, 24.567], [9.079, 2.328, 19.005], [3.539, 4.639, 22.618], [3.545, 4.842, 20.484], [0.039, 2.113, 22.81], [5.246, 7.362, 19.292], [1.766, 8.738, 20.889], [3.54, 7.359, 22.813], [8.787, 4.598, 24.572], [1.833, 6.025, 20.715], [7.044, 7.357, 22.805], [1.865, 2.218, 19.3], [8.962, 7.495, 18.997], [0.048, 8.801, 18.908], [1.794, 1.786, 24.62], [3.542, 0.64, 24.194], [5.279, 2.119, 19.168], [8.786, 7.042, 24.631], [8.612, 0.746, 20.346], [6.481, 0.343, 18.542], [8.821, 3.52, 20.933], [3.546, 9.884, 22.613], [7.04, 5.892, 24.2], [8.788, 3.228, 23.098], [5.272, 8.725, 20.959], [5.315, 0.769, 20.689], [3.546, 0.865, 18.722], [6.378, 5.568, 18.756], [7.039, 0.642, 24.199], [8.789, 8.478, 23.096], [5.848, 2.232, 16.959], [1.787, 4.594, 24.572], [8.794, 9.851, 24.564], [3.615, 8.783, 19.035], [6.979, 4.692, 20.542], [1.789, 8.475, 23.096], [7.988, 6.798, 13.824], [5.288, 3.424, 20.922], [3.636, 3.405, 18.967], [5.287, 1.791, 24.626], [5.289, 3.23, 23.098], [5.293, 8.476, 23.097], [1.783, 7.036, 24.626], [7.04, 9.888, 22.615], [0.035, 5.89, 24.201], [7.038, 9.947, 20.439], [1.888, 3.496, 20.972], [1.79, 3.228, 23.096], [3.537, 5.89, 24.203], [7.075, 8.324, 19.14], [8.788, 1.79, 24.625], [7.041, 4.635, 22.617], [0.024, 10.132, 20.461], [0.15, 6.291, 18.883], [7.45, 4.83, 17.316], [0.21, 1.026, 19.011], [1.644, 10.197, 16.075], [5.287, 10.246, 11.36], [3.503, 6.176, 18.831], [1.556, 2.237, 17.188], [8.003, 9.173, 16.412], [7.124, 0.238, 16.707], [5.246, 6.0, 20.845], [2.062, 3.242, 15.744], [5.15, 2.93, 15.37], [5.212, 7.514, 17.192], [6.255, 4.693, 15.873], [0.729, 2.585, 14.682], [3.633, 1.828, 15.531], [3.512, 6.257, 16.356], [10.39, 0.784, 15.701], [6.559, 7.646, 15.323], [8.228, 6.521, 17.192], [3.788, 4.244, 15.095], [8.637, 5.988, 20.327], [6.043, 2.375, 13.813], [4.699, 7.127, 14.723], [1.717, 4.95, 16.381], [2.293, 7.813, 17.099], [3.469, 9.851, 16.873]]}, "structure_after_r2SCAN": {"cell_angstrom": [10.5, 10.5, 30.0], "elements": "Si O O O O Si Si O O O Si O Si O O Si Si O Si Si O O O O O O O Si O O Si O O O O O O O Si O Si Si O O Si O Si O O O O Si O O O O Si O O O Si O O Si O O Si O O Si Si Si O Hf Hf O O O O O O O O Hf O Hf O O O O O Hf O Hf O Hf O O O O O Hf Hf O O Hf Hf O O O O O Hf Hf O O O O Hf Hf O O O O Hf Hf O O O O Hf Hf O O Hf Hf O Hf Hf O O O Hf O Nb O O O O O O Nb O Nb Nb O O O O Ce Ce Ce O O O O O O O Ce", "tags": "00000101101101110010101010110010110000110110010101101101111000011010010022122212111111222121212112212111221211122211112212211211122222211221221111111111111111111111111111", "positions_angstrom": [[2.89, 8.423, 5.944], [7.888, 6.806, 6.293], [8.286, 2.009, 7.271], [9.665, 8.575, 5.796], [4.387, 8.602, 5.369], [7.738, 1.676, 13.484], [6.776, 9.222, 8.826], [4.193, 3.393, 9.938], [0.082, 4.613, 12.615], [8.072, 8.752, 7.962], [0.176, 9.566, 12.351], [0.216, 5.881, 10.376], [1.938, 3.24, 7.012], [7.311, 10.486, 9.68], [8.71, 4.225, 10.786], [9.134, 5.628, 10.08], [1.843, 8.073, 8.486], [3.144, 2.26, 6.532], [8.236, 7.461, 12.316], [1.388, 6.0, 6.486], [6.24, 2.114, 10.674], [4.971, 0.527, 5.779], [1.693, 8.968, 12.496], [1.742, 9.541, 5.587], [10.298, 2.303, 11.262], [8.966, 5.626, 8.481], [8.254, 6.738, 10.861], [9.55, 3.515, 11.988], [0.643, 9.047, 7.944], [0.4, 2.81, 6.707], [0.461, 1.233, 10.265], [2.182, 4.626, 6.249], [4.13, 7.992, 11.777], [8.097, 1.0, 14.894], [7.006, 9.18, 5.534], [5.868, 2.868, 6.224], [1.496, 6.551, 8.018], [10.315, 5.756, 6.189], [2.524, 7.913, 11.61], [6.766, 8.242, 12.417], [8.16, 8.385, 6.368], [6.693, 0.63, 11.028], [7.782, 0.673, 12.217], [10.125, 0.452, 6.317], [8.85, 5.644, 6.857], [2.07, 1.593, 10.262], [0.329, 9.528, 6.407], [2.164, 8.144, 10.044], [4.987, 1.571, 8.283], [9.249, 3.427, 17.125], [2.058, 6.462, 12.159], [9.874, 1.693, 7.288], [0.17, 10.29, 10.896], [6.061, 8.22, 9.897], [2.157, 7.042, 5.509], [10.399, 0.018, 13.61], [5.551, 8.619, 11.39], [2.115, 4.112, 11.138], [9.53, 8.426, 12.312], [5.635, 9.435, 7.699], [4.702, 1.822, 6.69], [6.578, 3.609, 8.585], [3.113, 8.473, 7.562], [1.131, 5.292, 11.578], [8.656, 2.963, 13.203], [1.97, 3.516, 8.596], [2.611, 3.111, 10.003], [10.328, 1.296, 8.773], [8.047, 4.34, 6.393], [5.507, 2.684, 9.366], [7.188, 3.207, 7.115], [5.518, 9.542, 6.086], [3.946, 1.85, 22.63], [0.445, 0.38, 24.024], [2.185, 7.256, 19.051], [7.442, 1.85, 22.635], [5.691, 4.337, 24.4], [5.697, 6.779, 24.451], [5.746, 9.781, 15.789], [5.698, 9.587, 24.396], [7.45, 2.967, 18.858], [9.057, 0.848, 17.24], [9.253, 8.493, 20.743], [3.964, 9.893, 20.368], [0.596, 3.313, 18.964], [0.453, 4.717, 20.334], [0.443, 4.378, 22.443], [0.44, 7.101, 22.638], [0.451, 9.629, 22.439], [2.268, 0.526, 20.594], [2.198, 9.584, 24.394], [9.445, 2.11, 18.881], [3.943, 4.379, 22.445], [3.935, 4.612, 20.321], [0.444, 1.853, 22.637], [5.654, 7.122, 19.11], [2.183, 8.496, 20.718], [3.944, 7.099, 22.641], [9.192, 4.338, 24.399], [2.238, 5.79, 20.569], [7.448, 7.097, 22.632], [2.227, 1.986, 19.143], [9.361, 7.243, 18.857], [0.436, 8.574, 18.749], [2.198, 1.526, 24.447], [3.946, 0.38, 24.022], [5.639, 1.897, 19.026], [9.19, 6.782, 24.458], [8.994, 0.492, 20.184], [6.81, 0.1, 18.413], [9.203, 3.259, 20.754], [3.95, 9.624, 22.44], [7.444, 5.631, 24.027], [9.192, 2.968, 22.926], [5.668, 8.476, 20.78], [5.685, 0.537, 20.541], [3.891, 0.651, 18.556], [6.82, 5.348, 18.595], [7.443, 0.382, 24.026], [9.193, 8.217, 22.923], [6.109, 1.957, 16.837], [2.191, 4.334, 24.399], [9.198, 9.59, 24.391], [4.04, 8.57, 18.832], [7.371, 4.449, 20.374], [2.193, 8.215, 22.923], [8.152, 6.639, 13.69], [5.68, 3.19, 20.745], [4.006, 3.186, 18.792], [5.692, 1.531, 24.453], [5.693, 2.97, 22.925], [5.697, 8.216, 22.924], [2.188, 6.776, 24.453], [7.444, 9.627, 22.442], [0.439, 5.63, 24.029], [7.419, 9.698, 20.286], [2.281, 3.255, 20.8], [2.195, 2.968, 22.923], [3.941, 5.629, 24.03], [7.476, 8.099, 18.958], [9.192, 1.53, 24.452], [7.445, 4.375, 22.444], [0.398, 9.899, 20.295], [0.563, 6.065, 18.751], [7.872, 4.61, 17.137], [0.568, 0.804, 18.844], [1.837, 10.036, 15.838], [5.415, 10.238, 11.47], [3.879, 5.96, 18.667], [1.839, 2.017, 17.016], [8.247, 8.998, 16.168], [7.379, 0.047, 16.58], [5.645, 5.762, 20.661], [2.354, 3.076, 15.602], [5.435, 2.74, 15.269], [5.665, 7.14, 17.011], [6.62, 4.41, 15.74], [1.032, 2.481, 14.508], [3.899, 1.643, 15.413], [3.795, 6.077, 16.213], [10.614, 0.732, 15.59], [6.768, 7.528, 15.171], [8.681, 6.284, 17.041], [4.099, 4.075, 15.024], [9.042, 5.735, 20.182], [6.198, 2.214, 13.644], [4.816, 7.049, 14.616], [1.997, 4.765, 16.262], [2.638, 7.708, 16.949], [3.656, 9.747, 16.685]]}, "run_times": ["melt and quench of 2 cells with the learned potential PET-MAD, 64 runs (170 atoms): 2,594 to 6,460 s each on 4 vCPUs (AMD EPYC, Intel Xeon).", "r²SCAN relaxation, 128 runs (170 atoms): 470 to 13,228 s each on 16 vCPUs (AMD EPYC, Intel Xeon).", "HSE06 single point, 4 runs (170 atoms): 803 to 1,091 s each on 16 vCPUs (AMD EPYC)."]}